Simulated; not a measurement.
{"title": "On δ-ZnCl₂(100), one Zn atom takes 2 OH in exchange for the surface's halide", "sort": "ligand exchange", "process": "A model of a step in thermal atomic layer etching. Materials and reagents are varied systematically, so this pair needn't be a known or workable etch.", "surface": "δ-ZnCl₂(100). The reacting atom is one of the top Zn atoms, chosen for its low coordination. It starts with 4 Cl as neighbours, of which no Cl is terminal.", "notation": "Each energy is that of its equation's right side less the left, so it's negative where energy is released. What isn't in square brackets is a gas.", "series": [{"series": "On chlorides, heavier halides and chlorinated surfaces, a metal atom takes 2 OH in exchange for the surface's halide", "what_changes": "the surface", "here": "δ-ZnCl₂(100)"}, {"series": "On δ-ZnCl₂(100), one Zn atom takes 2 of an anionic ligand in exchange for the surface's halide", "what_changes": "the ligand", "here": "OH"}, {"series": "On δ-ZnCl₂(100), one Zn atom takes one OH after another", "what_changes": "their number", "here": 2}, {"series": "On chlorides, heavier halides and chlorinated surfaces, a metal atom takes as many OH as its valence", "what_changes": "the surface", "here": "δ-ZnCl₂(100)"}], "method": {"slab": "The slab was cut from the crystal, at r²SCAN+rVV10's lattice, as a stoichiometric and nonpolar one whose ending the learned potential PET-MAD chose. Both its sides were relaxed in r²SCAN+rVV10 before its lowest atoms were held. For this record DFT relaxed all but the 25 held atoms of the slab's 72 (Zn₂₄Cl₄₈), in a periodic cell of 14.26 by 14.26 Å at 64° (1.82 nm²) that is 30 Å high.", "dft": "Plane-wave PAW DFT in our DFT code, with a cutoff of 570 eV (around which the plane waves fade out), the Γ point alone, Gaussian smearing of 0.02 eV and a dipole correction. Each gas is one molecule in a box, at the same cutoff. Structures were converged on r²SCAN+rVV10's own forces, to 0.03 eV/Å unless a doubt says otherwise, by our optimiser, in which a learned potential only chooses the next point. Each energy is then a single point with a search for lower electronic states, magnetic ones included. The values in HSE06-D3(BJ), rev-vdW-DF2, RPBE and ωB97M-V are such single points on r²SCAN+rVV10's structures, and not those methods' own minima or saddles. RPBE has no dispersion term, so can put a state that dispersion binds, as it does a large adsorbed molecule, far too high.", "search": "Each changed surface was searched with the potential PET-MAD-S 1.6, learned from r²SCAN without spin, with D3(BJ) added, in 144 to 960 relaxations from random starts, short hot dynamics, ligands placed anew and hops of anions. Only forms in which every ligand is whole and bonded to the reacting atom, and no other metal atom has moved by over 1.6 Å, were counted. Those counts include a deeper search, from new starts and with more moves of anions, for the surface with 2 OH on its Zn atom and 2 Cl fewer and the surface without its Zn atom and 2 Cl. The vacancy was also searched without the limit on moves. Molecules' shapes and spins were searched with the learned potential OrbMol-v2. DFT relaxed the lowest one or few of each, and its own lowest is given. A lower form may exist.", "crystal": "The bulk crystal is ZnCl₂ in the space group Pna2_1, relaxed in r²SCAN+rVV10, with a 4×3×4 mesh of k-points."}, "known_errors": ["This sort missed our check against the temperatures at which chlorosilanes and TiCl₄ begin to etch fluoride powders, which tests only an order. Over 17 cases, the energy of an atom's whole removal from one flat face in r²SCAN+rVV10 put 28 of 38 like pairs (74%) in the measured order, where the mark was 75% and chance gives 50%. Those cases rest on seven slabs, and no other ligand or sort of surface was tested.", "A search with twice the effort and another seed led DFT to a form of one of the changed surfaces over 0.1 eV lower in 11 of 46 repeated cases (by up to 1.33 eV). Those repeats were made without any deeper search. On halides, slabs with 1.5 to 2.1 times the atoms changed 12 cases' energies by 0.076 eV on average (2.1% of their mean size), and by at most 0.22. VASP, on the same structures and where it found the same total moments, changed 26 cases' energies by 0.035 eV on average (1.3% of their mean size), and by at most 0.18. A finer k-mesh changed 24 cases' energies by 0.007 eV on average (0.2% of their mean size), and by at most 0.08.", "With two or more ligands on the atom, one search alone can miss a far lower form. ", "Molecules and crystals passed our check of the changes between like cases, against measured or tabulated enthalpies, which include the vibrations that these energies lack. r²SCAN+rVV10's mean errors, with their shares of the enthalpies' mean size, were 0.17 eV (5%) for 19 sublimations of halides, 0.10 eV (9%) for 13 gaseous dimers and adducts, 0.31 eV (33%) for 9 gas reactions that each exchange two to four F for Cl (half of it from InF₃ alone) and 0.33 eV (35%) for 4 reactions that form gaseous acetylacetonates. In the first two groups its values mostly lie above the enthalpies. On r²SCAN+rVV10's structures the four shares were 4, 8, 50 and 52% in HSE06-D3(BJ); 11, 10, 39 and 46% in rev-vdW-DF2; 43, 42, 41 and 53% in RPBE; 4, 5, 35 and 24% in ωB97M-V.", "Energies are electronic ones, extrapolated to no smearing, with no zero-point, thermal or entropy terms and no spin–orbit coupling. They hold for this slab and coverage, and the slab's size wasn't varied for this case.", "These are differences between minima. No barrier was calculated, nor any decomposition of the ligands, and each gas is the one written molecule, though some would condense or form larger ones."], "values": [{"quantity": "energy to take up the last ligand from its acid", "definition": "[the surface with 1 OH on its Zn atom and 1 Cl fewer] + H₂O → [the surface with 2 OH on its Zn atom and 2 Cl fewer] + HCl", "eV": {"r²SCAN+rVV10": 0.46, "HSE06-D3(BJ)": 0.55, "rev-vdW-DF2": 0.45, "RPBE": 0.38, "ωB97M-V": 0.48}, "agreement": "The 4 methods with dispersion agree on the sign, and span 0.10 eV, or 22% of r²SCAN+rVV10's value. RPBE, without dispersion, has the same sign as r²SCAN+rVV10."}, {"quantity": "energy for the atom to leave with its ligands", "definition": "[the surface with 2 OH on its Zn atom and 2 Cl fewer] → [the surface without its Zn atom and 2 Cl] + Zn(OH)₂", "eV": {"r²SCAN+rVV10": 3.67, "HSE06-D3(BJ)": 3.63, "rev-vdW-DF2": 3.15, "RPBE": 2.29, "ωB97M-V": 3.62}, "agreement": "The 4 methods with dispersion agree on the sign, and span 0.52 eV, or 14% of r²SCAN+rVV10's value. RPBE, without dispersion, has the same sign as r²SCAN+rVV10."}, {"quantity": "energy for the atom to leave as its plain halide", "definition": "[the starting surface] → [the surface without its Zn atom and 2 Cl] + ZnCl₂", "eV": {"r²SCAN+rVV10": 2.59, "HSE06-D3(BJ)": 2.62, "rev-vdW-DF2": 2.22, "RPBE": 1.17, "ωB97M-V": 2.52}, "agreement": "The 4 methods with dispersion agree on the sign, and span 0.40 eV, or 15% of r²SCAN+rVV10's value. RPBE, without dispersion, has the same sign as r²SCAN+rVV10."}, {"quantity": "energy of the whole removal from this site", "definition": "[the starting surface] + 2 H₂O → [the surface without its Zn atom and 2 Cl] + Zn(OH)₂ + 2 HCl", "eV": {"r²SCAN+rVV10": 4.52, "HSE06-D3(BJ)": 4.68, "rev-vdW-DF2": 4.0, "RPBE": 3.02, "ωB97M-V": 4.51}, "agreement": "The 4 methods with dispersion agree on the sign, and span 0.68 eV, or 15% of r²SCAN+rVV10's value. RPBE, without dispersion, has the same sign as r²SCAN+rVV10."}, {"quantity": "energy of the vacancy's healing", "definition": "[the surface without its Zn atom and 2 Cl] → [the surface without its Zn atom and 2 Cl, with its other metal atoms free to change sites]", "eV": {"r²SCAN+rVV10": -0.78, "HSE06-D3(BJ)": -0.8, "rev-vdW-DF2": -0.72, "RPBE": -0.49, "ωB97M-V": -0.75}, "agreement": "The 4 methods with dispersion agree on the sign, and span 0.08 eV, or 10% of r²SCAN+rVV10's value. RPBE, without dispersion, has the same sign as r²SCAN+rVV10."}, {"quantity": "energy of the whole removal from the bulk crystal", "definition": "[one Zn atom's share of the bulk crystal] + 2 H₂O → Zn(OH)₂ + 2 HCl", "eV": {"r²SCAN+rVV10": 3.55, "HSE06-D3(BJ)": 3.67, "rev-vdW-DF2": 3.08, "RPBE": 2.29, "ωB97M-V": 3.55}, "agreement": "The 4 methods with dispersion agree on the sign, and span 0.59 eV, or 17% of r²SCAN+rVV10's value. RPBE, without dispersion, has the same sign as r²SCAN+rVV10."}], "notes": ["With 1 OH, 1 OH lies under the surface, and no way there was calculated. So that state's energy isn't that of binding on top.", "In the search for the surface with 2 OH on its Zn atom and 2 Cl fewer, the learned potential met a form 0.17 eV below its own lowest, in which a ligand was no longer bonded to the reacting atom, and which DFT didn't calculate. That form was passed over, so the state may be metastable.", "With 2 OH, 1 OH lies under the surface, and no way there was calculated. So that state's energy isn't that of binding on top.", "The energies of leaving and removal are to the vacancy at the atom's own site. Adding the energy of healing gives them once its neighbours have moved."], "states": {"about": "All of these are r²SCAN+rVV10's, unless a key names another method. An atom's number is its place in the cell, and a bonded neighbour is any atom within about 1.3 times the sum of the covalent radii. A slab's gap and edges are those of the whole thin slab at its k-points, surface states and underside included, so they aren't the material's own. Where a molecule has no bound empty level, its LUMO is a state of its box. The dipole is the whole cell's, and is positive where its positive end is on top. Numbers differ from state to state. Positions are those of the reacting atom, its ligands and their bonded neighbours, or of the atoms around a vacancy, with the vacuum along +z.", "each": [{"state": "the starting surface", "formula": "Zn₂₄Cl₄₈", "bonded_neighbours_Å": {"Zn21": "Cl45 2.27, Cl48 2.27, Cl63 2.29, Cl62 2.31"}, "bonds_that_tie_it_to_the_surface_Å": {"Zn21": [2.27, 2.27, 2.29, 2.31]}, "bader_charges_e": {"Zn21": 1.19}, "gap_eV": {"r²SCAN+rVV10": 3.82, "HSE06-D3(BJ)": 4.74}, "band_edges_from_the_vacuum_eV": {"r²SCAN+rVV10": {"highest_filled": -7.2, "lowest_empty": -3.38}, "HSE06-D3(BJ)": {"highest_filled": -7.83, "lowest_empty": -3.09}}, "dipole_e_Å": 0.49, "positions_Å": "Zn21 11.65 11.70 14.50; Cl45 13.78 12.43 14.23; Cl48 10.77 11.55 12.42; Cl62 10.35 13.33 15.52; Cl63 11.75 9.76 15.71"}, {"state": "the surface with 1 OH on its Zn atom and 1 Cl fewer", "formula": "Zn₂₄HOCl₄₇", "other_starts_relaxed_by_dft_lie_higher_by_eV": [0.08, 0.22], "bonded_neighbours_Å": {"Zn21": "O72 1.92, Cl45 2.27, Cl62 2.31, Cl61 2.35"}, "bonds_that_tie_it_to_the_surface_Å": {"Zn21": [2.27, 2.31, 2.35]}, "ligands'_bonds_to_metal_atoms_Å": ["OH: O72–Zn20 1.91, O72–Zn21 1.92"], "rise_from_its_starting_place_Å": -0.21, "bader_charges_e": {"Zn21": 1.25, "O72": -1.25, "sum over the ligands": -0.65}, "gap_eV": {"r²SCAN+rVV10": 3.85, "HSE06-D3(BJ)": 4.78}, "dipole_e_Å": 0.38}, {"state": "the surface with 2 OH on its Zn atom and 2 Cl fewer", "formula": "Zn₂₄H₂O₂Cl₄₆", "other_starts_relaxed_by_dft_lie_higher_by_eV": [0.13, 0.23], "bonded_neighbours_Å": {"Zn21": "O73 1.92, O71 1.93, Cl61 2.32, Cl60 2.36"}, "bonds_that_tie_it_to_the_surface_Å": {"Zn21": [2.32, 2.36]}, "ligands'_bonds_to_metal_atoms_Å": ["OH: O71–Zn20 1.90, O71–Zn21 1.93", "OH: O73–Zn15 1.91, O73–Zn21 1.92"], "rise_from_its_starting_place_Å": -0.29, "bader_charges_e": {"Zn21": 1.3, "O71": -1.25, "O73": -1.23, "sum over the ligands": -1.29}, "gap_eV": {"r²SCAN+rVV10": 3.83, "HSE06-D3(BJ)": 4.76}, "band_edges_from_the_vacuum_eV": {"r²SCAN+rVV10": {"highest_filled": -7.3, "lowest_empty": -3.47}, "HSE06-D3(BJ)": {"highest_filled": -7.94, "lowest_empty": -3.18}}, "dipole_e_Å": 0.37, "positions_Å": "Zn15 13.61 14.26 13.16; Zn20 8.74 11.35 12.71; Zn21 11.67 11.73 14.22; Cl60 10.40 13.32 15.39; Cl61 11.83 9.89 15.61; O71 10.63 11.54 12.60; H72 10.98 12.02 11.84; O73 13.40 12.51 13.89; H74 14.02 11.86 13.54"}, {"state": "H₂O", "formula": "H₂O", "bonded_neighbours_Å": {"H1": "O2 0.96"}, "bader_charges_e": {"H1": 0.57, "O2": -1.14}}, {"state": "HCl", "formula": "HCl", "bonded_neighbours_Å": {"H1": "Cl2 1.28"}, "bader_charges_e": {"H1": 0.29, "Cl2": -0.29}}, {"state": "the surface without its Zn atom and 2 Cl", "formula": "Zn₂₃Cl₄₆", "other_starts_relaxed_by_dft_lie_higher_by_eV": [0.04, 0.05, 0.1, 0.15, 0.31], "bonded_neighbours_Å": {"Cl47": "Zn15 2.44, Zn20 2.44, Zn19 2.46", "Cl44": "Zn15 2.26, Zn16 2.30", "Zn15": "Cl40 2.25, Cl41 2.26, Cl44 2.26, Cl47 2.44", "Zn19": "Cl57 2.24, Cl51 2.25, Cl55 2.25, Cl47 2.46", "Zn16": "Cl39 2.25, Cl60 2.26, Cl44 2.30, Cl59 2.32", "Zn11": "Cl38 2.26, Cl45 2.29, Cl58 2.29, Cl35 2.30", "Cl60": "Zn16 2.26, Zn9 2.28", "Zn9": "Cl33 2.26, Cl60 2.28, Cl42 2.30, Cl56 2.31"}, "gap_eV": {"r²SCAN+rVV10": 3.77, "HSE06-D3(BJ)": 4.7}, "dipole_e_Å": 0.41, "positions_Å": "Zn9 18.07 11.44 13.93; Zn11 4.97 19.63 13.51; Zn15 12.40 14.30 13.36; Zn16 15.79 14.43 14.36; Zn19 8.75 14.84 13.84; Cl44 13.97 13.02 14.37; Cl47 10.38 13.01 13.81; Cl60 17.35 13.09 15.32"}, {"state": "Zn(OH)₂", "formula": "ZnH₂O₂", "bonded_neighbours_Å": {"Zn1": "O4 1.75, O2 1.75"}, "bader_charges_e": {"Zn1": 1.2, "O2": -1.16, "O4": -1.16}, "homo_lumo_gap_eV": {"r²SCAN+rVV10": 5.54, "HSE06-D3(BJ)": 6.57}, "positions_Å": "Zn1 7.83 8.36 8.22; O2 7.87 9.55 6.94; H3 8.67 9.52 6.41; O4 7.73 7.31 9.61; H5 7.32 6.46 9.42"}, {"state": "ZnCl₂", "formula": "ZnCl₂", "bonded_neighbours_Å": {"Zn1": "Cl3 2.05, Cl2 2.05"}, "bader_charges_e": {"Zn1": 1.09, "Cl3": -0.55}}, {"state": "the surface without its Zn atom and 2 Cl, with its other metal atoms free to change sites", "formula": "Zn₂₃Cl₄₆", "other_starts_relaxed_by_dft_lie_higher_by_eV": [0.44, 0.49], "bonded_neighbours_Å": {"Zn15": "Cl60 2.26, Cl59 2.27, Cl39 2.27, Cl40 2.28", "Cl60": "Zn20 2.25, Zn15 2.26", "Cl59": "Zn15 2.27, Zn19 2.27", "Zn20": "Cl60 2.25, Cl47 2.27, Cl49 2.27, Cl46 2.28", "Zn11": "Cl43 2.25, Cl45 2.27, Cl52 2.28, Cl56 2.31", "Cl45": "Zn10 2.27, Zn11 2.27", "Zn14": "Cl48 2.27, Cl38 2.28, Cl61 2.30, Cl58 2.31", "Zn10": "Cl51 2.25, Cl32 2.26, Cl45 2.27, Cl33 2.27"}, "gap_eV": {"r²SCAN+rVV10": 3.81, "HSE06-D3(BJ)": 4.74}, "dipole_e_Å": 0.57}]}, "run_times": ["r²SCAN+rVV10 relaxation in our DFT code, with the learned potential PET-MAD choosing the steps, 17 runs (69 to 74 atoms): 26 to 126 s each on 16 vCPUs (AMD EPYC, AMD EPYC 9755, Intel Xeon).", "r²SCAN+rVV10 single point in our DFT code, with a search for lower electronic states, 17 runs (69 to 74 atoms): 45 to 126 s each on 16 vCPUs (AMD EPYC, AMD EPYC 9755, Intel Xeon, Intel Xeon 6975P-C).", "search for low forms with the learned potential PET-MAD and D3(BJ), 7 runs (69 to 74 atoms): 588 to 3,080 s each on 16 vCPUs (AMD EPYC, Intel Xeon).", "search for low forms with the learned potential PET-MAD and D3(BJ) (72 atoms): 1,075 s on 32 vCPUs (AMD EPYC).", "rev-vdW-DF2 single point in our DFT code, with a search for lower electronic states, 5 runs (69 to 74 atoms): 39 to 77 s each on 16 vCPUs (AMD EPYC, Intel Xeon).", "RPBE single point in our DFT code, with a search for lower electronic states, 5 runs (69 to 74 atoms): 20 to 77 s each on 16 vCPUs (AMD EPYC, Intel Xeon, Intel Xeon 6975P-C).", "HSE06-D3(BJ) single point in our DFT code, with a search for lower electronic states, 3 runs (72 to 74 atoms): 16 to 18 s each on one H100.", "ωB97M-V single point in our DFT code, with a search for lower electronic states, 2 runs (69 to 72 atoms): 34 to 36 s each on one H200.", "ωB97M-V single point in our DFT code, with a search for lower electronic states, 2 runs (73 to 74 atoms): 48 to 49 s each on one H100.", "search for a molecule's low forms with the learned potential OrbMol-v2, 4 runs (2 to 5 atoms): 8 to 17 s each on 8 vCPUs (AMD EPYC, Intel Xeon).", "r²SCAN+rVV10 relaxation of a molecule in our DFT code, with the learned potential OrbMol-v2 choosing the steps, 4 runs (2 to 5 atoms): 13 to 52 s each on 16 vCPUs (AMD EPYC, Intel Xeon).", "r²SCAN+rVV10 single point of a molecule in our DFT code, with a search for lower electronic states, 4 runs (2 to 5 atoms): 32 to 96 s each on 8 vCPUs (AMD EPYC, Intel Xeon).", "rev-vdW-DF2 single point of a molecule in our DFT code, with a search for lower electronic states, 4 runs (2 to 5 atoms): 18 to 79 s each on 8 vCPUs (AMD EPYC, Intel Xeon).", "RPBE single point of a molecule in our DFT code, with a search for lower electronic states, 4 runs (2 to 5 atoms): 9 to 28 s each on 8 vCPUs (AMD EPYC).", "HSE06-D3(BJ) single point of a molecule in our DFT code, with a search for lower electronic states, 4 runs (2 to 5 atoms): 17 to 58 s each on 8 vCPUs (AMD EPYC).", "ωB97M-V single point of a molecule in our DFT code, with a search for lower electronic states, 4 runs (2 to 5 atoms): 60 to 137 s each on 8 vCPUs (AMD EPYC).", "HSE06-D3(BJ) single point in our DFT code, with a search for lower electronic states (69 atoms): 200 s on 16 vCPUs (AMD EPYC).", "ωB97M-V single point in our DFT code, with a search for lower electronic states (69 atoms): 724 s on 16 vCPUs (AMD EPYC).", "HSE06-D3(BJ) single point in our DFT code, with a search for lower electronic states (69 atoms): 14 s on one H200.", "r²SCAN+rVV10 single point of the bulk crystal in our DFT code, with a search for lower electronic states (12 atoms): 8 s on 16 vCPUs (AMD EPYC).", "rev-vdW-DF2 single point of the bulk crystal in our DFT code, with a search for lower electronic states (12 atoms): 7 s on 16 vCPUs (AMD EPYC).", "RPBE single point of the bulk crystal in our DFT code, with a search for lower electronic states (12 atoms): 6 s on 16 vCPUs (AMD EPYC).", "HSE06-D3(BJ) single point of the bulk crystal in our DFT code, with a search for lower electronic states (12 atoms): 15 s on one H200.", "ωB97M-V single point of the bulk crystal in our DFT code, with a search for lower electronic states (12 atoms): 20 s on one H200."]}